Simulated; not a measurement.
{"formula": "HfS2", "space_group": "P6_3/mmc", "property": "point defect", "of": {"defect": "Zr on Hf's site"}, "method": {"name": "HSE06 supercell at one k-point, with the atoms held where r²SCAN+rVV10 left them after a search in PBEsol, and corrected for its size", "program": "VASP 6.6.1, with our DFT code for the band gap and the permittivities, and pydefect 0.10.1 for the correction", "known_error": "This sort of defect wasn't checked systematically, but donors' levels deeper than 0.1 eV were 0.3 eV from measured ones on average, and anion vacancies' 0.5 eV."}, "notes": ["Charges from +2 to −2 were calculated, in a supercell of 54 atoms whose images lie 10.9 Å apart. There, at one mean-value k-point, away from Γ, VASP relaxed 15 defect structures with PBEsol, and then, with r²SCAN+rVV10, the best at each charge that the defect held. A relaxation stops, often at its first step in the second functional, once it is predicted to gain under 4 meV more in the first or 8 meV in the second, and that gain is counted. One that runs out of steps may have up to 50 meV left. The size correction (after Kumagai and Oba) uses a static permittivity of 4 to 32 by axis.", "VASP then ran HSE06 on one of the defect's structures and on the perfect cell, with the atoms held. Those are the states that were stable in r²SCAN or might become so, with any other spin that lay lowest in PBEsol but that neither of the two could hold, and the hybrid hasn't tested any other charge. The valence-band top is the perfect cell's highest level, moved by r²SCAN's step from its k-point to the true top, and the gap of 1.9 eV is HSE06's by our DFT code. These values leave out spin–orbit coupling, which narrows the ground state's gap by 0.03 eV.", "Where Zr has a partly filled d or f shell, its levels are less sure, since its structures and spins come from semilocal functionals, and a hybrid too can misplace such a shell.", "An electron that might trap itself beside it wasn't sought. Only the nearest neighbours are listed, so longer bonds may be left out.", "The remaining notes are on the crystal's structure and ground state.", "The gap in r²SCAN+rVV10 is typically 20 to 30% too narrow, by our tests."], "caution": "The crystal's structure or ground state is in some doubt; see the notes after the results.", "values": {"host_band_gap_eV": 1.88, "stable_charges": [0], "transition_levels": []}, "structure": {"cell": {"a": 3.63, "c": 12.9}, "sites": [["Hf", "2a", 0, 0, 0], ["S", "4f", "1/3", "2/3", 0.1114]], "relaxed_in": "r²SCAN+rVV10", "starting_structure": "a calculated one from the Alexandria database"}, "ground_state": {"method": "r²SCAN+rVV10", "program": "our DFT code", "energy_above_hull_meV_per_atom": 26, "magnetic_order": "none"}, "notes_on_the_results": {"notes": ["The defect is neutral at every Fermi level, with no level found in the gap. No positive state was found to be stable in the gap. No negative state was found to be stable in the gap.", "Counting from the valence-band top, the study from r²SCAN+rVV10's energies, in the same gap, has no level in the gap.", "At a charge of 0, it has 6 S at 2.56 Å, where Hf had 6 S at 2.54 Å.", "The remaining notes are on the crystal's structure and ground state.", "The crystal lies 26 meV per atom above another structure of this formula, in space group P-3m1."]}, "run_times": {"this_property": ["Our DFT code, r²SCAN single point, 2 runs (6 atoms): 3 s (98 k-points) and 3 s (300 k-points) on 4 vCPUs (AMD EPYC).", "Our DFT code, r²SCAN single point with band energies, 3 runs (6 atoms): from 4 s (98 k-points, bands at 35 k-points) to 8 s (192 k-points, bands at 4 k-points) on 4 vCPUs (AMD EPYC), summing to 17 s.", "Our DFT code, HSE06 single point with band energies (6 atoms, 192 k-points, bands at 1 k-point): 39 s on 16 vCPUs (AMD EPYC).", "Our DFT code, r²SCAN DFPT Γ-point phonons, permittivity and Born charges with their ground state (6 atoms, 192 k-points, 576-point k-mesh for the density and further k-points of its own for the field's response): 39 s on 16 vCPUs (AMD EPYC).", "pydefect, finite-size charge corrections, 15 runs: 2 to 3 s each on 4 vCPUs, summing to 38 s.", "Its runs, timed or not, include those on the perfect crystal, and the semilocal search for the defect's structures."]}}